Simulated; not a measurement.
{"material": "amorphous Si₉₁Al₉ oxynitride with 36% N", "family": "silicate, aluminate and oxynitride glasses", "design": {"Al": 9, "Mg": 0, "Sr": 0, "La": 0, "Y": 0, "Sc": 0, "Ta": 0, "Ti": 0, "nitrogen": 36}, "nominal_atomic_percent": {"Si": 34.25, "Al": 3.39, "O": 39.91, "N": 22.45}, "method": "A learned potential (a NEP fitted to r²SCAN) cooled 16 melts of about 399 atoms from 4218 K at 7 K/ps in LAMMPS. Anions were kept from pairing in the melts, and any percentage of N in the name is of the anions. The densities and neighbours are the potential's, at 300 K, over the 16 that stayed amorphous. The mean coordination counts the anions around a cation, which lie within 2.4 Å of Al and 2.1 Å of Si, or 0.1 Å more for nitrogen. The neighbours are counted in the same way. The rest are means over small cells, which the potential quenched faster. r²SCAN in the DFT code relaxed the atoms without spin, in a cell whose volume the potential had set, and HSE06 was run on the result. A gap lies between a cell's highest filled and lowest empty levels at Γ, so tail and defect states count. The formation energy is from the elements' crystals and O₂ and N₂ molecules, with no correction. The quench is many orders of magnitude faster than any real melt's, and the glass has no hydrogen or pores, so a deposited film may be denser or lighter. This composition may crystallise, unmix or lose nitrogen when it is really melted.", "check_against_measurements": {"summary": "This method's density was compared with 56 measurements on bulk silicate, aluminate and oxynitride glasses, of which 23 were new after the potential's last refit. It was 4% low on average and 11% low at worst, in the only glass with Ta, and a change between two glasses was off by 3.7% (root mean square). Only one glass had Ti, and every one with nitrogen also had Mg, Sr, Sc, Y or La. The number density is the same quantity over the known mean mass, so it has the same errors. No deposited film was compared, and nor was any gap, formation energy or coordination number.", "properties": {"density": {"bar": "met", "least_change_taken_as_resolved": "8%"}, "number density": {"bar": "met", "least_change_taken_as_resolved": "8%"}}}, "density_g_per_cm3": {"mean": 2.613, "standard_error": 0.006}, "atoms_per_nm3": {"mean": 78.42, "standard_error": 0.178}, "mean_coordination": {"mean": 3.997, "standard_error": 0.004}, "formation_energy_ev_per_atom": {"mean": -2.142, "standard_error": 0.012}, "r2scan_gap_ev": {"mean": 3.546, "standard_error": 0.251}, "hse06_gap_ev": {"mean": 4.492, "standard_error": 0.262}, "each_glass_density_g_per_cm3": [2.594, 2.639, 2.616, 2.624, 2.58, 2.619, 2.651, 2.626, 2.616, 2.575, 2.595, 2.63, 2.589, 2.635, 2.58, 2.632], "neighbours": {"Al": {"O": {"number": 2.433, "distance_angstrom": 1.797}, "N": {"number": 1.59, "distance_angstrom": 1.894}}, "Si": {"O": {"number": 2.177, "distance_angstrom": 1.638}, "N": {"number": 1.818, "distance_angstrom": 1.739}}}, "small_cells": {"asked": 6, "relaxed": 6, "with_hse06": 6, "whose_relaxation_ended_early": 0, "with_crystalline_order": 0}, "run_times": ["a learned potential's quench at 7 K/ps in LAMMPS, 4 melts to a run, 4 runs (396 to 401 atoms): 4,879 to 5,026 s each on 4 vCPUs (AMD EPYC).", "a learned potential's quench of 6 small cells in LAMMPS (80 atoms): 250 s on 4 vCPUs (AMD EPYC).", "r²SCAN relaxation, 6 runs (77 to 82 atoms): 13 to 46 s each on 16 vCPUs (AMD EPYC, Intel Xeon).", "r²SCAN single point, 6 runs (77 to 82 atoms): 5 to 6 s each on 16 vCPUs (AMD EPYC).", "HSE06 single point, 6 runs (77 to 82 atoms): 10 to 42 s each on 16 vCPUs (AMD EPYC, Intel Xeon)."]}